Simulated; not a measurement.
{"formula": "Na4In3GaS8", "space_group": "R-3m", "property": "spin–orbit splittings at the band edges", "method": {"name": "r²SCAN with spin–orbit coupling", "program": "dft", "known_error": "In our tests on 11 semiconductors with no atom heavier than tellurium, r²SCAN's split-off energies were typically 5% under the measured ones (in Carrier and Wei, arXiv:cond-mat/0403409), while its gaps are usually too narrow, and its spin splittings have had only one test against measurement (Sakano et al., arXiv:1205.3005)."}, "notes": ["The bands, and so the gap, were made self-consistent with spin–orbit coupling, with no atom moved.", "The crystal has an inversion, which with time reversal keeps every level twofold, so no band's spins are split.", "Coordinates of k are in the reciprocal axes of the conventional cell.", "The remaining notes are on the crystal's structure and ground state.", "The gap in r²SCAN is typically 20 to 30% too narrow, by our tests."], "values": {"r²SCAN_gap_without_the_coupling_eV": 1.85, "r²SCAN_gap_with_the_coupling_eV": 1.85, "valence_top_at": "near k = (0.29, 0, 0.92)", "conduction_bottom_at": "Γ", "valence_spin_splitting_meV": 0, "valence_spin_splitting_coefficient_α_eV_Å": 0, "conduction_spin_splitting_meV": 0, "conduction_spin_splitting_coefficient_α_eV_Å": 0}, "structure": {"cell": {"a": 7.545, "c": 19.862}, "sites": [["Na", "3a", 0, 0, 0], ["Na", "9e", 0.5, 0, 0], ["In", "9d", 0.5, 0, 0.5], ["Ga", "3b", 0, 0, 0.5], ["S", "6c", 0, 0, 0.2404], ["S", "18h", 0.1602, 0.8398, 0.5715]], "relaxed_in": "r²SCAN", "starting_structure": "a calculated one from the Alexandria database"}, "ground_state": {"method": "r²SCAN", "program": "dft", "energy_above_hull_meV_per_atom": 43, "magnetic_order": "none"}, "notes_on_the_results": {"notes": ["Without the coupling, neither edge is a threefold level that lies clear of the other bands, so no split-off energy is given."]}, "run_times": {"this_property": ["r²SCAN+SOC single point with band energies (16 atoms, 3×3×3 k-mesh, with a search for the band edges over many further k-points): 11 s on 16 vCPUs (Intel Xeon)."]}}